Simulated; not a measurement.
{"formula": "NbSn2", "space_group": "Fddd", "property": "surface energy and work function", "of": {"face": "(0 1 0)", "termination": "half a plane of Nb2Sn2, with Sn at 0.81 Å beneath it as cut"}, "method": {"name": "r²SCAN on a slab", "program": "dft", "known_error": "In our r²SCAN tests, work functions were 0.2 eV too low on average and up to 0.7 (37 faces of 16 crystals), and five elements' mean surface energies within 21% of measurement; compounds' are untested."}, "notes": ["The surface stress is rough: in our test on one face of a metal, it went from 0.8 to 1.9 N/m with the mesh and the thickness.", "The cut leaves half of one plane on each side, and a face that ends in a whole plane can have very different values.", "The cut breaks 32.9 Sn–Sn (3.18 to 3.66 Å), 14.6 Nb–Sn (2.87 to 2.96 Å) and 3.7 Nb–Nb (2.85 Å) bonds per nm², for the two new faces together.", "The slab is bare and stoichiometric. A learned potential (PET-OMat) chose its cut and starting positions, from which r²SCAN relaxed it. A reconstruction may have been missed, and no other thickness was tried.", "The values leave out spin–orbit coupling."], "caution": "The crystal's structure or ground state is in some doubt; see the notes after the results.", "values": {"surface_energy_J_per_m2": 1.16, "work_function_eV": 4.13, "tensile_surface_stress_averaged_over_directions_N_per_m": 0.9, "outer_atoms_move_out_from_slab_middle_A": {"Nb": -0.14, "Sn": 0.13}}, "structure": {"origin_choice": 2, "cell": {"a": 5.701, "b": 9.873, "c": 19.209}, "sites": [["Nb", "16g", 0.125, 0.125, 0.2523], ["Sn", "16f", 0.125, 0.2932, 0.125], ["Sn", "16g", 0.125, 0.125, 0.5422]], "relaxed_in": "r²SCAN", "starting_structure": "a measured one from the Crystallography Open Database", "slab": {"atoms": 36, "thickness_A": 14.8, "surface_cell": {"a": 5.7, "b": 10.02, "gamma": 73.5}}}, "ground_state": {"method": "r²SCAN", "program": "dft", "energy_above_hull_meV_per_atom": 0, "magnetic_order": "none"}, "notes_on_the_results": {"notes": ["Another cut of this face gives 1.18 J/m².", "The remaining notes are on the crystal's structure and ground state.", "Only estimates put some other structures of this formula higher, so one may still be lower. They rest on stored DFT results in the DFT code's r²SCAN+rVV10, shifted by a fit to the scale of the DFT code's r²SCAN. Only the shift depends on structures that a learned potential relaxed."]}, "run_times": {"this_property": ["The learned potential PET-OMat, first guess at the structure, which DFT may not use (12 atoms): 10 s on 4 vCPUs (AMD EPYC).", "The learned potential PET-OMat, screening and relaxations of candidate slabs, 3 runs (at most 112 atoms): from 39 s (1 face) to 5.7 min (14 faces) on 16 vCPUs, summing to 7.3 min.", "r²SCAN relaxation in a fixed cell, 5 runs (cell with vacuum): from 2.1 min (24 atoms, 49 k-points, 5 steps) to 13 min (36 atoms, 28 k-points, 7 steps) on 16 vCPUs (AMD EPYC), summing to 32 min.", "r²SCAN single point, 8 runs: from 21 s (12 atoms, 700 k-points) to 4.2 min (36 atoms, 60 k-points, cell with vacuum) on 16 vCPUs, summing to 14 min.", "Together these used 14 vCPU-hours.", "These runs were for 5 cuts of its faces together."]}}